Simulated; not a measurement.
{"formula": "OsBe3", "space_group": "I4/mmm", "property": "band gap", "method": {"name": "HSE06, without phonons or spin–orbit coupling, but for the values that name the coupling", "program": "dft", "known_error": "In our tests on 13 compounds of Ru, Rh or Os without moments, to which it gave under 2.3 eV, HSE06's gap was always wider than the measured one, by 0.35 eV on average."}, "notes": ["HSE06's band edges were sought on its k-mesh, at points where the ground state's bands lie at or near their edges, and where its own levels pointed to a narrower gap. So a place that symmetry doesn't fix is usually taken from those bands, and is only rough.", "The change that spin–orbit coupling makes to the gap is from HSE06 made self-consistent with it.", "Coordinates of k are in the reciprocal axes of the conventional cell."], "structure": {"cell": {"a": 3.175, "c": 7.505}, "sites": [["Os", "2a", 0, 0, 0], ["Be", "2b", 0, 0, 0.5], ["Be", "4d", 0, 0.5, 0.25]], "relaxed_in": "r²SCAN", "starting_structure": "a calculated one, made by putting other elements into a structure from the Materials Project or the Crystallography Open Database and relaxing it with the learned potential PET-OMat"}, "values": {"band_gap_eV": 0.53, "gap_type": "indirect", "valence_top_at": "near k = (0.21, 0.21, 0)", "conduction_bottom_at": "near k = (0.24, 0, 1)", "least_direct_gap_eV": 1.84, "least_direct_gap_at": "near k = (0.5, 0.21, 0.49)", "band_gap_with_spin_orbit_eV": 0.65, "least_direct_gap_with_spin_orbit_eV": 1.72}, "ground_state": {"method": "r²SCAN", "program": "dft", "energy_above_hull_meV_per_atom": 8, "band_gap_eV": 0.07, "band_gap_with_spin_orbit_eV": 0.17, "magnetic_order": "none"}, "notes_on_the_results": {"notes": ["The remaining notes are on the crystal's structure and ground state.", "The crystal lies 8 meV per atom above another structure of this formula, one from our own calculations in space group Pmmn."]}, "run_times": {"this_property": ["HSE06 single point with band energies, 2 runs (4 atoms): 6 s (432 k-points, bands at 5 k-points) and 6 s (128 k-points, bands at 3 k-points) on 16 vCPUs (AMD EPYC).", "HSE06+SOC single point with band energies (4 atoms, 128 k-points, bands at 3 k-points): 12 s on 16 vCPUs (AMD EPYC).", "Together these used 6.4 vCPU-minutes."]}}